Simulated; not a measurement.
{"formula": "MgNi4Zn8", "space_group": "I4/mmm", "property": "Bader charges", "method": {"name": "r²SCAN, with Bader's analysis of the density", "program": "our DFT code", "known_error": "In our tests on over 100 crystals, our DFT code's and VASP's mean charges of an element differed by 0.01 e in the median, and by about 0.3 e at most, in perchlorates, where our DFT code's match a calculation with all the electrons."}, "notes": ["A Bader charge is not an oxidation state: in a salt it's usually smaller, and in an alloy it also counts how the atoms share the space.", "Our own script averages the atoms' charges, and gives any maximum of the density on a bond between two like atoms of a non-metal or metalloid to those atoms.", "Electrons between the atoms, as in an electride, count as an atom's unless the density has a maximum there."], "structure": {"cell": {"a": 8.324, "c": 5.019}, "sites": [["Mg", "2a", 0, 0, 0], ["Ni", "8f", 0.25, 0.25, 0.25], ["Zn", "8i", 0.3311, 0, 0], ["Zn", "8j", 0.2763, 0.5, 0]], "relaxed_in": "r²SCAN", "starting_structure": "a calculated one from the Alexandria database"}, "values": {"mean_charges_e": {"Mg": 1.61, "Ni": -0.44, "Zn": 0.02}, "mean_basin_volumes_Å3": {"Mg": 6.3, "Ni": 13.4, "Zn": 14.3}}, "ground_state": {"method": "r²SCAN", "program": "our DFT code", "energy_above_hull_meV_per_atom": 16, "magnetic_order": "none"}, "run_times": {"this_property": ["Our DFT code, r²SCAN single point with Bader charges (13 atoms, 500 k-points): 45 s on 4 vCPUs (AMD EPYC)."]}}